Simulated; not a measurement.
{"series": "Core levels after adsorption of oxidants on bare In₀.₅Ga₀.₅As(110)", "what_changes": "the oxidant", "about": "These values are gathered from the members' own records, and the series may have further members that aren't given here. A pair of members is compared in the methods that have both. The methods disagree on it if two put it in opposite orders, each by more than any stated margin, and it's otherwise too close to tell if one is within that margin. Signs are counted likewise. A percentage is null where the mean size is within the margin. Agreement between methods doesn't show that they're right.", "quantities": [{"quantity": "O 1s binding energy from the clean face's vacuum level, in eV", "methods_and_checks": ["Plane-wave PAW DFT in VASP 6.6.1, as the difference of total energies with and without a core hole, corrected on a surface for the hole's periodic images. Each functional takes the same structure, which r²SCAN+rVV10 in our DFT code relaxed, mostly from a learned potential's proposal. Each element's binding energies are tied to one measured line, so the functionals' agreement on their size shows little, and it's their changes between members that test them. The runs have a frozen core, and on our test molecules r²SCAN's 2p shifts of Al, Si, P and S were on average 6 to 7% larger than all-electron PySCF's, by up to 0.6 eV, and some metals' were off by as large a share or more. A small shift whose initial- and final-state parts nearly cancel can be off by a larger one. A member with unlike atoms of an element gives the sort that its note names. Unless the quantity names an element, that atom can be of another element from one member to the next, as the one that binds comes first. Outside metals each face has its own zero, its vacuum level, so a change of binding energy between faces includes that of their potentials, and spectra wouldn't show it as it stands. Members can differ in their site and coverage, and their own records have the known errors."], "members": [{"member": "H2O", "note": "1s of O in H2O, bonded to 2 H, and to Ga of the surface; its sort is unchecked against measurements", "r²SCAN": 538.5, "HSE06": 538.49, "PBEsol": 538.32}, {"member": "H2O2", "note": "1s of O in H2O2, bonded to H and O, and to Ga of the surface; its own record has a doubt; its sort is unchecked against measurements. Its energy was slow to settle, probably as electrons drifted into a level that the hole pulls down, so every functional's value may include some or all of that transfer.", "r²SCAN": 538.64, "HSE06": 538.87, "PBEsol": 538.49}, {"member": "O2", "note": "1s of O in O2, bonded to O, and to Ga and In of the surface; its own record has a doubt; its sort is unchecked against measurements. Its energy was slow to settle, probably as electrons drifted into a level that the hole pulls down, so every functional's value may include some or all of that transfer.", "r²SCAN": 536.24, "HSE06": 536.3, "PBEsol": 536.3}, {"member": "O3", "note": "1s of O in O3, bonded to O, and to Ga of the surface; its own record has a doubt; its sort is unchecked against measurements. Its energy was slow to settle, probably as electrons drifted into a level that the hole pulls down, so every functional's value may include some or all of that transfer.", "r²SCAN": 535.67, "HSE06": 535.7, "PBEsol": 535.74}], "agreement": {"margin": 0.1, "all methods": {"on_each_member's_sign": {"agree": 4, "disagree": 0}, "on_each_pair's_order": {"agree": 6, "disagree": 0}}, "HSE06 against r²SCAN": {"on_each_member's_sign": {"agree": 4, "disagree": 0}, "on_each_pair's_order": {"agree": 6, "disagree": 0}, "mean_difference": 0.0775, "mean_absolute_difference_as_percent_of_the_mean_size": 0.0, "mean_absolute_difference_in_changes_between_members_as_percent_of_their_mean_size": 6.7}, "PBEsol against r²SCAN": {"on_each_member's_sign": {"agree": 4, "disagree": 0}, "on_each_pair's_order": {"agree": 6, "disagree": 0}, "mean_difference": -0.05, "mean_absolute_difference_as_percent_of_the_mean_size": 0.0, "mean_absolute_difference_in_changes_between_members_as_percent_of_their_mean_size": 8.6}}}, {"quantity": "shift of the named atom's line from the free molecule's, in eV", "methods_and_checks": ["Plane-wave PAW DFT in VASP 6.6.1, as the difference of total energies with and without a core hole, corrected on a surface for the hole's periodic images. Each functional takes the same structure, which r²SCAN+rVV10 in our DFT code relaxed, mostly from a learned potential's proposal. Each element's binding energies are tied to one measured line, so the functionals' agreement on their size shows little, and it's their changes between members that test them. The runs have a frozen core, and on our test molecules r²SCAN's 2p shifts of Al, Si, P and S were on average 6 to 7% larger than all-electron PySCF's, by up to 0.6 eV, and some metals' were off by as large a share or more. A small shift whose initial- and final-state parts nearly cancel can be off by a larger one. A member with unlike atoms of an element gives the sort that its note names. Unless the quantity names an element, that atom can be of another element from one member to the next, as the one that binds comes first. Outside metals each face has its own zero, its vacuum level, so a change of binding energy between faces includes that of their potentials, and spectra wouldn't show it as it stands. Members can differ in their site and coverage, and their own records have the known errors."], "members": [{"member": "H2O", "note": "1s of O in H2O, bonded to 2 H, and to Ga of the surface; counted from free H2O's O bonded to 2 H; its sort is unchecked against measurements", "r²SCAN": -1.4, "HSE06": -1.41, "PBEsol": -1.58}, {"member": "H2O2", "note": "1s of O in H2O2, bonded to H and O, and to Ga of the surface; counted from free H2O2's O bonded to H and O; its own record has a doubt; its sort is unchecked against measurements. Its energy was slow to settle, probably as electrons drifted into a level that the hole pulls down, so every functional's value may include some or all of that transfer.", "r²SCAN": -2.24, "HSE06": -2.02, "PBEsol": -2.48}, {"member": "O3", "note": "1s of O in O3, bonded to O, and to Ga of the surface; counted from free O3's O bonded to O; its own record has a doubt; its sort is unchecked against measurements. Its energy was slow to settle, probably as electrons drifted into a level that the hole pulls down, so every functional's value may include some or all of that transfer.", "r²SCAN": -6.08, "HSE06": -6.05, "PBEsol": -6.03}], "agreement": {"margin": 0.1, "all methods": {"on_each_member's_sign": {"agree": 3, "disagree": 0}, "on_each_pair's_order": {"agree": 3, "disagree": 0}}, "HSE06 against r²SCAN": {"on_each_member's_sign": {"agree": 3, "disagree": 0}, "on_each_pair's_order": {"agree": 3, "disagree": 0}, "mean_difference": 0.08, "mean_absolute_difference_as_percent_of_the_mean_size": 2.7, "mean_absolute_difference_in_changes_between_members_as_percent_of_their_mean_size": 4.9}, "PBEsol against r²SCAN": {"on_each_member's_sign": {"agree": 3, "disagree": 0}, "on_each_pair's_order": {"agree": 3, "disagree": 0}, "mean_difference": -0.123, "mean_absolute_difference_as_percent_of_the_mean_size": 4.8, "mean_absolute_difference_in_changes_between_members_as_percent_of_their_mean_size": 6.2}}}, {"quantity": "shift from the substrate's own line, of a surface atom that the species has changed, in eV", "methods_and_checks": ["Plane-wave PAW DFT in VASP 6.6.1, as the difference of total energies with and without a core hole, corrected on a surface for the hole's periodic images. Each functional takes the same structure, which r²SCAN+rVV10 in our DFT code relaxed, mostly from a learned potential's proposal. Each element's binding energies are tied to one measured line, so the functionals' agreement on their size shows little, and it's their changes between members that test them. The runs have a frozen core, and on our test molecules r²SCAN's 2p shifts of Al, Si, P and S were on average 6 to 7% larger than all-electron PySCF's, by up to 0.6 eV, and some metals' were off by as large a share or more. A small shift whose initial- and final-state parts nearly cancel can be off by a larger one. A member with unlike atoms of an element gives the sort that its note names. Unless the quantity names an element, that atom can be of another element from one member to the next, as the one that binds comes first. Outside metals each face has its own zero, its vacuum level, so a change of binding energy between faces includes that of their potentials, and spectra wouldn't show it as it stands. Members can differ in their site and coverage, and their own records have the known errors."], "members": [{"member": "H2O", "note": "2p3/2 of surface Ga bonded to 3 As, and to O of the species; its sort is unchecked against measurements", "r²SCAN": 0.17, "HSE06": 0.18, "PBEsol": 0.16}, {"member": "H2O2", "note": "2p3/2 of surface Ga bonded to 3 As, and to O of the species; its sort is unchecked against measurements", "r²SCAN": 0.15, "HSE06": 0.17, "PBEsol": 0.13}, {"member": "O2", "note": "2p3/2 of surface Ga bonded to 3 As, and to O of the species; its sort is unchecked against measurements", "r²SCAN": 0.12, "HSE06": 0.13, "PBEsol": 0.09}, {"member": "O3", "note": "3d5/2 of surface As bonded to 2 Ga and In, and to O of the species; its sort is unchecked against measurements", "r²SCAN": 1.19, "HSE06": 1.28, "PBEsol": 1.03}], "agreement": {"margin": 0.1, "all methods": {"on_each_member's_sign": {"agree": 3, "disagree": 0, "too_close_to_tell": 1}, "on_each_pair's_order": {"agree": 3, "disagree": 0, "too_close_to_tell": 3}}, "HSE06 against r²SCAN": {"on_each_member's_sign": {"agree": 4, "disagree": 0}, "on_each_pair's_order": {"agree": 3, "disagree": 0, "too_close_to_tell": 3}, "mean_difference": 0.0325, "mean_absolute_difference_as_percent_of_the_mean_size": 8.0, "mean_absolute_difference_in_changes_between_members_as_percent_of_their_mean_size": 7.7}, "PBEsol against r²SCAN": {"on_each_member's_sign": {"agree": 3, "disagree": 0, "too_close_to_tell": 1}, "on_each_pair's_order": {"agree": 3, "disagree": 0, "too_close_to_tell": 3}, "mean_difference": -0.055, "mean_absolute_difference_as_percent_of_the_mean_size": 13.5, "mean_absolute_difference_in_changes_between_members_as_percent_of_their_mean_size": 14.2}}}]}